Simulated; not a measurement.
{"formula": "Ca4BiSbO", "space_group": "I4mm", "property": "band gap under pressure", "method": {"name": "r²SCAN+rVV10, from cells of slightly less and more volume with the shape and atoms relaxed, at 0 K", "program": "dft", "known_error": "In our tests of r²SCAN on nine mostly stiff crystals without moments, the gap's dE/d ln V was on average 1.0 eV from the measured one and its dE/dP 7 meV per GPa, though a soft crystal's error per GPa can be many times that."}, "notes": ["The slopes leave out spin–orbit coupling, which can change them.", "The remaining notes are on the crystal's structure and ground state.", "Without spin–orbit coupling, the gap in r²SCAN+rVV10 of a compound of Pb, Bi or Po can be far wider than the real one, as it is in PbTe and Bi₂Te₃.", "With spin–orbit coupling a gap in r²SCAN+rVV10 is usually too narrow, so it needn't be nearer the real one than the gap without."], "structure": {"cell": {"a": 4.687, "c": 16.396}, "sites": [["Ca", "2a", 0, 0, 0], ["Ca", "2a", 0, 0, 0.3306], ["Ca", "4b", 0, 0.5, 0.1594], ["Bi", "2a", 0, 0, 0.8015], ["Sb", "2a", 0, 0, 0.5223], ["O", "2a", 0, 0, 0.1531]], "relaxed_in": "r²SCAN+rVV10", "starting_structure": "a calculated one from the Alexandria database"}, "values": {"gap_slope_with_pressure_meV_per_GPa": -46.1, "gap_slope_with_log_volume_eV": 2.26, "least_direct_gap_slope_with_log_volume_eV": 1.58, "hydrostatic_bulk_modulus_GPa": 49.0}, "ground_state": {"method": "r²SCAN+rVV10", "program": "dft", "energy_above_hull_meV_per_atom": 0, "band_gap_eV": 1.21, "band_gap_with_spin_orbit_eV": 0.82, "magnetic_order": "none"}, "notes_on_the_results": {"notes": ["With 2% less and more volume (steps of 0.02 in ln V), and the shape and atoms relaxed, the pressure changes by +1.04 and −0.92 GPa, which is a bulk modulus of 49.0 GPa. Each 1% of volume changes a by 0.26% and c by 0.47%.", "The r²SCAN+rVV10 gap changes by −45 meV when squeezed and by +45 meV when stretched, so dE/d ln V is 2.26 eV and dE/dP is −46.1 meV per GPa.", "The least direct gap changes by −32 meV when squeezed and by +31 meV when stretched, so its dE/d ln V is 1.58 eV and its dE/dP is −32.2 meV per GPa."]}, "run_times": {"this_property": ["r²SCAN+rVV10 relaxation in a fixed cell, 7 runs (7 atoms, 243 k-points): from 8 s (2 steps) to 18 s (4 steps) on 16 vCPUs (AMD EPYC), summing to 84 s.", "r²SCAN+rVV10 single point with band energies, 3 runs (7 atoms, 75 k-points, bands at 31 k-points): 10 to 16 s each on 4 vCPUs (AMD EPYC), summing to 40 s.", "Together these used 25 vCPU-minutes."]}}